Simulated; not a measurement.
{"formula": "La3Mg3Co2", "space_group": "C2/m", "property": "magnetic ordering temperature, exchange couplings and magnons", "method": {"name": "r²SCAN linear response, with a classical Monte Carlo", "program": "The DFT code and UppASD 6.0.2"}, "notes": ["The spins are turned slightly, with all the electrons free to relax, and the energy is mapped on E = −Σ J e·e over pairs of unit vectors, so a positive J favours parallel spins.", "The Curie–Weiss temperature is much rougher than an ordering temperature, and can have the wrong sign where couplings compete.", "A coupling's neighbours are the number of such pairs that an atom of its first site has, on average.", "The remaining notes are on the crystal's structure and ground state.", "r²SCAN puts the magnetic metals Cr, Fe and Co too low in energy beside many of their compounds, so one that has been made can seem unstable, most of all where that element is among its competing phases.", "r²SCAN can give a metal moments that are too large, or that the real one lacks, and can choose the wrong order."], "caution": "Some of these results are doubtful; see the notes after them.", "values": {"neel_temperature_K": 140, "mean_field_temperature_K": 305, "curie_weiss_temperature_K": 252, "model_keeps_the_order": true, "magnon_bandwidth_meV": 563, "fastest_magnon_speed_km_per_s": 43, "slowest_magnon_speed_km_per_s": 16, "mean_spins_with_what_they_induce_μB": {"Co": 0.52}, "chief_couplings": [{"pair": "Co–Co", "distance_Å": 2.57, "neighbours": 2, "spins": "parallel", "J_meV": 32.1}, {"pair": "Co–Co", "distance_Å": 4.53, "neighbours": 2, "spins": "parallel", "J_meV": 1.8}, {"pair": "Co–Co", "distance_Å": 5.12, "neighbours": 2, "spins": "opposed", "J_meV": -1.4}, {"pair": "Co–Co", "distance_Å": 5.18, "neighbours": 2, "spins": "opposed", "J_meV": -2.6}, {"pair": "Co–Co", "distance_Å": 6.37, "neighbours": 2, "spins": "opposed", "J_meV": 2.2}, {"pair": "Co–Co", "distance_Å": 6.9, "neighbours": 2, "spins": "parallel", "J_meV": 1.3}, {"pair": "Co–Co", "distance_Å": 11.31, "neighbours": 4, "spins": "parallel", "J_meV": 0.44}, {"pair": "Co–Co", "distance_Å": 11.31, "neighbours": 2, "spins": "parallel", "J_meV": 0.27}, {"pair": "Co–Co", "distance_Å": 11.31, "neighbours": 4, "spins": "parallel", "J_meV": 0.02}]}, "structure": {"cell": {"a": 17.721, "b": 4.529, "c": 5.176, "beta": 100.95}, "sites": [["La", "2a", 0, 0, 0], ["La", "4i", 0.1698, 0, 0.5989], ["Mg", "2d", 0, 0.5, 0.5], ["Mg", "4i", 0.3614, 0, 0.9352], ["Co", "4i", 0.2212, 0, 0.0485]], "relaxed_in": "r²SCAN", "starting_structure": "a calculated one from the Alexandria database"}, "ground_state": {"method": "r²SCAN", "program": "dft", "energy_above_hull_meV_per_atom": 100, "magnetic_order": "antiferromagnetic"}, "notes_on_the_results": {"notes": ["In this calculation it is a metal.", "All of one atom's couplings add up to: Co +78.9 meV. In such a sum each counts as positive where it favours this order. The model fades them out between 12 and 24 Å, and each sum is of the faded ones, though the chief couplings are given whole. In the model, parallel spins lie 6.8 meV per spin above this order, with the structure held.", "In the model this order is stable against every small turn, so no spiral, canting or other order lies lower.", "Moments this small change their size as they turn, which the model leaves out, so the temperatures may be wrong by a factor of two or more.", "The magnons are from linear spin-wave theory without anisotropy. The higher magnons would be broadened by the electrons' spin flips. The model holds these small moments at a fixed size, so its magnons may be far off.", "The response is on a k-mesh of 240 points, with a smearing of 0.1 eV.", "A metal's distant couplings converge slowly. In our test on 142 metals of up to 16 atoms, by the force theorem, a k-mesh 1.5 times as fine, with the couplings faded out by 36 Å, changed the mean-field temperature by a median 1%. It changed those stiffnesses and magnon speeds that we would give as values by a median 3%, and one in ten by over 14%, and it reversed the order's stability against small turns in 9 of the metals."]}, "run_times": {"this_property": ["r²SCAN single point (16 atoms, 48 k-points, spin-polarised, light settings): 13 s on 16 vCPUs (AMD EPYC).", "r²SCAN single point with exchange couplings (16 atoms, 240 k-points, spin-polarised): 32 min on 16 vCPUs (Intel Xeon).", "UppASD, classical Heisenberg Monte Carlo temperature scan with the model's ground state and spin waves (4 spins and 1,130 couplings per cell, supercells of some thousands of spins): 4.8 min on 2 vCPUs (AMD EPYC).", "Together these used 8.6 vCPU-hours."]}}